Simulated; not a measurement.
{"formula": "TlHSeO4", "space_group": "P2_1/m", "property": "refractive index and optical absorption", "method": {"name": "r²SCAN by independent particles, moved to HSE06's gap, without excitons, local fields, phonons or spin–orbit coupling", "program": "dft", "known_error": "In our tests on 54 crystals with direct gaps over 1.2 eV, it missed the refractive index measured below the gap by 3% on average, while Abbe numbers were about a quarter too high, and absorption near the edge was often only half the measured."}, "notes": ["Local fields, which are strong in a molecule or a molecular ion, would lower the index most along its bonds, and can halve the birefringence. If p, d or f levels of Tl form a band edge, spin–orbit coupling mixes them, which can brighten a weak or forbidden transition, though not one that parity forbids, and can shrink the spread between polarisations.", "Coordinates of k are in the reciprocal axes of the conventional cell.", "The remaining notes are on the crystal's structure and ground state.", "The gap in r²SCAN is typically 20 to 30% too narrow, by our tests."], "caution": "Some of these results are doubtful; see the notes after them.", "structure": {"cell": {"a": 5.386, "b": 5.859, "c": 6.931, "beta": 99.97}, "sites": [["Tl", "2e", 0.5012, 0.25, 0.7155], ["H", "2a", 0, 0, 0], ["Se", "2e", 0.9853, 0.25, 0.273], ["O", "2e", 0.2932, 0.25, 0.3181], ["O", "2e", 0.8501, 0.25, 0.4631], ["O", "4f", 0.1162, 0.5221, 0.8674]], "relaxed_in": "r²SCAN", "starting_structure": "a calculated one, made by putting other elements into a structure from the Materials Project or the Crystallography Open Database and relaxing it with the learned potential PET-OMat"}, "values": {"refractive_index_at_long_wavelengths": 1.82, "electronic_permittivity": 3.31, "refractive_index_at_589_nm": 1.85, "refractive_index_at_589_nm_by_polarisation": {"along b": 1.81, "at 48° from a": 1.83, "at 38° from c": 1.92}, "birefringence_at_long_wavelengths": 0.104, "birefringence_at_589_nm": 0.109, "abbe_number": 34, "onset_of_direct_absorption_at_1_per_μm_eV": 5.16, "onset_above_band_gap_eV": 0.06, "onset_of_direct_absorption_at_10_per_μm_eV": 5.5, "direct_absorption_at_589_nm_per_μm": 0, "efficiency_of_an_ideal_solar_cell_0.5_μm_thick_by_direct_absorption_percent": 0.0}, "ground_state": {"method": "r²SCAN", "program": "dft", "energy_above_hull_meV_per_atom": 27, "magnetic_order": "none"}, "notes_on_the_results": {"notes": ["Every transition is moved up by 0.83 eV, which makes the least direct gap 5.13 eV, as in HSE06. The band gap in HSE06 is 5.10 eV, and without phonons nothing is absorbed between the two.", "The transition across r²SCAN's least direct gap, at a point near k = (0, 0.42, 0.5), is weak: its Kane energy 2|p|²/m is 0.73 eV, as a mean over polarisations. The first transition at that point whose mean Kane energy is 1 eV or more lies 0.10 eV higher.", "Some polarisation reaches 1 per μm at 5.13 eV, and at 5.24 eV all of them do, a spread of 0.11 eV. The first polarisation lies along b and the last at 28° from a, 90° apart.", "Up to 12 eV, the mean ε₂, smoothed by 0.1 eV, has peaks of 3.8 at 7.3 eV, 4.5 at 8.0 eV and 3.9 at 10.0 eV.", "Spin–orbit coupling, which is left out, narrows the least direct gap by 0.15 eV, and may move the onsets by as much.", "The onsets share the error of HSE06's gap. In our tests on crystals other than halides to which it gave 4 to 6 eV, HSE06 missed 14 measured band gaps by 0.4 eV on average, nearly always too narrow, and 28 edges of absorption by as much, either way.", "The remaining notes are on the crystal's structure and ground state.", "Another structure of this formula, one built by analogy with a form of GaHSeO₄, in space group Pnma, lies 23 meV per atom below the crystal."]}, "run_times": {"this_property": ["HSE06 single point with band energies (14 atoms, 24 k-points, bands at 7 k-points): 16 s on 16 vCPUs (Intel Xeon).", "r²SCAN single point with independent-particle optics (14 atoms, 72 k-points, 36-point k-mesh for the optics, 100 bands, k·p interpolation between the k-points): 49 s on 4 vCPUs (Intel Xeon).", "r²SCAN single point with independent-particle optics (14 atoms, 72 k-points, 1 k-point for the optics, 26 empty bands): 27 s on 4 vCPUs (Intel Xeon).", "Together these used 9.3 vCPU-minutes."]}}